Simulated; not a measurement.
{"formula": "TbAsSe", "space_group": "Pnma", "property": "surface energy and work function", "of": {"face": "(1 0 0)", "termination": "Se, with Tb at 0.84 Å beneath it as cut"}, "method": {"name": "r²SCAN on a slab", "program": "our DFT code", "known_error": "In our r²SCAN tests, work functions were 0.2 eV too low on average and up to 0.7 (37 faces of 16 crystals), and five elements' mean surface energies within 21% of measurement; compounds' are untested."}, "notes": ["The surface stress is rough: in our test on one face of a metal, it went from 0.8 to 1.9 N/m with the mesh and the thickness.", "The cut breaks 13.0 Tb–Se (3.03 Å) bonds per nm², for the two new faces together.", "The slab is bare and stoichiometric. A learned potential (PET-OMat) chose its cut and starting positions, from which r²SCAN relaxed it. A reconstruction may have been missed, and no other thickness was tried.", "The remaining notes are on the crystal's structure and ground state.", "Tb is calculated as trivalent, with its 4f electrons held in the core, so their moment and levels are left out. Its PAW file is pslibrary's, regenerated with an added f projector that was set by agreement with VASP."], "caution": "Some of these results are doubtful; see the notes after them.", "values": {"surface_energy_J_per_m2": 0.4, "work_function_eV": null, "tensile_surface_stress_averaged_over_directions_N_per_m": 2.5, "outer_atoms_move_out_from_slab_middle_A": {"Se": 0.09}}, "structure": {"cell": {"a": 17.548, "b": 3.9, "c": 3.949}, "sites": [["Tb", "4c", 0.1397, 0.25, 0.2331], ["As", "4c", 0.0019, 0.25, 0.7105], ["Se", "4c", 0.3126, 0.25, 0.2355]], "relaxed_in": "r²SCAN", "starting_structure": "a calculated one from the Materials Project", "slab": {"atoms": 12, "thickness_A": 17.5, "surface_cell": {"a": 3.9, "b": 3.95, "gamma": 90.0}}}, "ground_state": {"method": "r²SCAN", "program": "our DFT code", "energy_above_hull_meV_per_atom": 0, "magnetic_order_without_4f_moments": "none"}, "notes_on_the_results": {"notes": ["The crystal has next to no gap, but the slab has one of 0.40 eV, and its Fermi level is taken at the middle of that. So its levels are unreliable, and aren't given as values.", "The remaining notes are on the crystal's structure and ground state.", "The ground state's bands, in r²SCAN, touch or overlap only slightly, and that functional can close a real gap."]}, "run_times": {"this_property": ["The learned potential PET-OMat, first guess at the structure, which DFT may not use (12 atoms): 11 s on 4 vCPUs (Intel Xeon).", "The learned potential PET-OMat, screening and relaxations of candidate slabs, 3 runs (at most 128 atoms): from 58 s (1 face) to 2.6 min (12 faces) on 16 vCPUs, summing to 4.5 min.", "Our DFT code, r²SCAN relaxation in a fixed cell, 3 runs (cell with vacuum, 6 steps): from 26 s (12 atoms, 100 k-points) to 1.8 min (36 atoms, 30 k-points) on 16 vCPUs (Intel Xeon), summing to 3.7 min.", "Our DFT code, r²SCAN single point, 6 runs: from 38 s (12 atoms, 196 k-points, cell with vacuum) to 83 s (36 atoms, 56 k-points, cell with vacuum) on 16 vCPUs (Intel Xeon), summing to 6.0 min.", "Our DFT code, r²SCAN single point with band energies, 2 runs (cell with vacuum): 42 s (12 atoms, 196 k-points, bands at 39 k-points) and 2.1 min (36 atoms, 56 k-points, bands at 21 k-points) on 16 vCPUs (Intel Xeon).", "Together these used 4.5 vCPU-hours.", "These runs were for 3 cuts of its faces together."]}}